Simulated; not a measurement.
{"formula": "Ba2GaAmSe5", "space_group": "P-1", "property": "orbital make-up of the electronic states", "method": {"name": "r²SCAN+rVV10, with Löwdin's projections of the states", "program": "our DFT code", "known_error": "In our tests on 61 crystals, our DFT code and VASP agreed within 0.05 eV on a centre and 1 point on a share nine times in ten, but another choice of orbitals often changes a share by 10 to 60% of itself, and typically moves a centre by 0.1 eV, or by 0.3 for an early metal's d and 0.7 for a metal's p."}, "notes": ["Our DFT code projects the states on free atoms' orbitals, made orthogonal by Löwdin's method, and our own script averages over energy, so counts and shares are approximate.", "A shell's centre is the mean energy of the middle 80% of its filled states, over all its element's atoms, and its marks are the means around their 10% and 90% points. Its count includes its share of the bonds, so a formally empty shell has one too.", "Energies are from the Fermi level, and states are counted down to −12 eV, or −17 for Ba 5p, Ga 4s, Ga 4p, Am 6d and Se 4p. A shell may have gaps between its marks, so its centre is a mean and needn't be a level. Weight in a distant band can pull a mark far out, and the centre too.", "In reality the 5f states of Am are much changed by spin–orbit coupling and by correlation, which are left out, so their figures are only a rough guide.", "Densities of states are of both spins, and are converged to about 5%, except beside narrow peaks and in dips. Those at the Fermi level are averaged over about 0.1 eV, so beside a steep edge they take in its tail.", "The rest of the states lies in shells that aren't named, such as most elements' outer s, or in no orbital, as between the atoms. Most metals' empty p shells aren't projected on, so their neighbours' counts and shares take in part of that weight.", "The empty d shell of Ba is projected on for the shares, and not for the counts.", "The d shells of Ba and Am are wide enough to take in part of the neighbours' states, so their weight in the filled states and at the Fermi level can be too high.", "These states are calculated without spin–orbit coupling, which would split Ba 5p and Se 4p.", "The remaining notes are on the crystal's structure and ground state.", "Nearly all the compounds of Am from which the hull is built are copies of like elements' compounds, so a missing competing phase is likelier than usual.", "A partly filled 5f shell has several states in r²SCAN, and a calculation can end in one that is up to 0.1 eV per atom above the lowest, with another gap and another ranking of the magnetic orders. In our tests against measurement, r²SCAN bound trivalent americium too weakly, by about 0.8 eV for each Am atom, and tetravalent by 0.4. So it can make americium divalent where it really isn't.", "The ground state's moments on americium are the spins alone, without the orbital moments that spin–orbit coupling brings. In trivalent americium, the usual kind, the orbital moment cancels the spin, so americium may really have no moment.", "r²SCAN puts the filled 5f levels of americium too high and the empty ones too low, which can close a gap, and then makes its magnetic order unreliable.", "r²SCAN+rVV10 can give a metal moments that are too large, or that the real one lacks, and can choose the wrong order."], "caution": "The crystal's structure or ground state is in some doubt; see the notes after the results.", "values": {"filled_shells": {"Ba 5p": {"electrons_per_atom": 6.0, "centre_eV": -12.9, "lower_mark_eV": -13.5, "upper_mark_eV": -11.9}, "Ga 4s": {"electrons_per_atom": 1.0, "centre_eV": -7.63, "lower_mark_eV": -13.7, "upper_mark_eV": -5.7}, "Ga 4p": {"electrons_per_atom": 1.8, "centre_eV": null, "lower_mark_eV": null, "upper_mark_eV": -2.5}, "Am 6d": {"electrons_per_atom": 2.0, "centre_eV": null, "lower_mark_eV": null, "upper_mark_eV": -1.4}, "Am 5f": {"electrons_per_atom": 6.4, "centre_eV": -1.01, "lower_mark_eV": -1.9, "upper_mark_eV": -0.4}, "Se 4p": {"electrons_per_atom": 4.8, "centre_eV": -2.2, "lower_mark_eV": -4.1, "upper_mark_eV": -1.1}}, "states_at_the_fermi_level_per_eV_per_atom": 0.21, "mean_states_per_eV_per_atom_in_ranges_from_the_fermi_level": {"−1.5 to 0 eV": 0.89, "−0.3 to 0 eV": 0.23, "0 to 0.3 eV": 0.23, "0 to 1.5 eV": 0.074}, "shares_at_the_fermi_level_percent": {"Am 5f": 71, "Se 4p": 25, "Ba 5d": 2, "Am 6d": 1, "the rest": 2}, "states_at_the_fermi_level_per_eV_per_atom_of_its_element": {"Ba 5d": 0.015, "Ga 4s": 0.001, "Ga 4p": 0.004, "Am 6d": 0.01, "Am 5f": 1.33, "Se 4p": 0.094}}, "structure": {"cell": {"a": 7.225, "b": 8.828, "c": 9.476, "alpha": 103.77, "beta": 102.2, "gamma": 107.85}, "sites": [["Ba", "2i", 0.1321, 0.4765, 0.2928], ["Ba", "2i", 0.1588, 0.9912, 0.2935], ["Ga", "2i", 0.3023, 0.3693, 0.6851], ["Am", "2i", 0.4988, 0.2358, 0.9975], ["Se", "2i", 0.0154, 0.7615, 0.5076], ["Se", "2i", 0.199, 0.9089, 0.9404], ["Se", "2i", 0.2034, 0.405, 0.9231], ["Se", "2i", 0.4754, 0.6475, 0.6809], ["Se", "2i", 0.4852, 0.1832, 0.6778]], "relaxed_in": "r²SCAN+rVV10", "starting_structure": "a guess, made by putting other elements into another crystal's structure, with its cell estimated from like compounds, by learned potentials and a fit to DFT's volumes"}, "ground_state": {"method": "r²SCAN+rVV10", "program": "our DFT code", "energy_above_hull_meV_per_atom": 8, "magnetic_order": "ferromagnetic", "kind_of_order_is_decided_in_this_method": false}, "notes_on_the_results": {"notes": ["Part of Ga 4p lies far down, among the s bands, which pull its lower mark down to −13.1 eV, and can pull its centre too, which comes out at −6.04 eV, so neither is given as a value.", "Part of Am 6d lies far down, among the s bands, which pull its lower mark down to −12.7 eV, and can pull its centre too, which comes out at −4.38 eV, so neither is given as a value.", "Within 1.5 eV of the Fermi level the density of states, per eV and atom and averaged over about 0.1 eV, is highest (1.59) at −0.85 eV. It stays above half of that from −2.68 to −0.73 eV, which reaches beyond those 1.5 eV. Unaveraged, it is under 0.002, as in a gap or a very light band, from about +0.55 to +1.45 eV.", "The remaining notes are on the crystal's structure and ground state.", "The magnetic order is undecided, since the lowest states are too close to rank with confidence.", "Spin–orbit coupling takes the ground state's density of states at the Fermi level from 0.21 to 0.26 per eV per atom."]}, "run_times": {"this_property": ["Our DFT code, r²SCAN+rVV10 single point with density of states, 2 runs (18 atoms, 120 k-points, 720-point k-mesh for the density of states, spin-polarised): 16 to 18 min each on 16 vCPUs (Intel Xeon).", "Of these, the runs added for the analysis of the shells (methods run: r²SCAN+rVV10) used 4.8 vCPU-hours.", "Of these, the runs added for the analysis of the Fermi level (methods run: r²SCAN+rVV10) used 4.3 vCPU-hours.", "A calculation may also rest on runs that weren't added for it."]}}